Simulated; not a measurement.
{"material": "amorphous Hf₀.₆Ho₀.₄O₁.₈ on GaN", "family": "amorphous insulators on GaN and silicon carbide", "design": {"channel": "GaN", "host": "Hf", "guest": "Ho", "share": 0.4, "nitrogen": 0}, "what": "one periodic stack of amorphous Hf₀.₆Ho₀.₄O₁.₈ and GaN(0001), with two interfaces", "formula": "Ga120Hf21Ho14H18N120O72", "method": "Quenched from the melt with the learned potential PET-MAD, and partly relaxed in r²SCAN (our DFT code) with the channel's inner planes held. The barriers use this stack's line-up, HSE06 edges for the channel, and dielectric-dependent PBE0 edges for the vibrating glass. The channel is two mirrored halves, whose backs are capped with hydrogen and face each other across a gap.", "check_against_measurements": {"summary": "Barriers for holes were compared with 18 photoemission values from three groups, mostly of simple oxides on GaN. A change of insulator within one group's values was 0.63 eV off, against 1.03 eV for predicting no change, but among the metal oxides alone it was hardly better than predicting no change. Barriers for electrons failed the same check (1.6 eV off, no better than no change), and oxynitrides, the interface's own dipole and the other properties are unchecked.", "properties": {"barrier for holes": {"bar": "missed, with an error in a change of 0.63 eV, where 0.5 was allowed and predicting no change gives 1.03", "least_change_taken_as_resolved": "0.65 eV"}}, "failed": {"barrier for electrons": "an error in a change of 1.63 eV, against a bar of 0.50 and 1.60 for predicting no change"}}, "known_limit": "Against 12 measured cases on GaN and SiC, ten of this method's conduction edges were within about 0.8 eV, as often high as low. MgO's was about 3 eV too low, and that of an oxide of Al and Ti 1.5 eV too high. So a change in the barrier for electrons between insulators was no better than predicting none. Where our DFT code holds a lanthanide's 4f shell in the core, it uses pslibrary's PAW files with an added f projector. That projector was set by agreement with VASP, so a repeat in VASP isn't wholly independent.", "caveats": ["The learned potential treated Ho as Y. DFT has Ho with its 4f shell in the core, so the edges leave out any 4f levels.", "By our own rule, a cell is partly crystallised if its cations' strongest Bragg peak is over half a perfect crystal's. Glassy ones have 0.15 to 0.4 of it, and some lie between.", "The hybrid's gaps of these glasses can miss those of real films by about 2 eV either way. Silica's is 9.9 eV against a measured 8.9 (Afanas'ev and Stesmans, 2000), and MgO's barriers on GaN are 2.3 eV for holes and 0.1 for electrons, against a measured 1.2 and 2.8 (Supardan and colleagues, 2019)."], "against_photoemission": "This very pair wasn't compared. In the check's HfO₂ on GaN, the barrier for holes is 0.31 eV above the median of 2 series of measurements (whose values span 1.3 eV). This design may miss by another amount.", "quench_ps": 13.8, "partly_crystallised": false, "strongest_bragg_peak_of_the_cations": 0.433, "barriers_ev": {"electrons": 1.774, "holes": 1.065}, "r2scan_gap_at_one_k_point_ev": 2.275, "largest_force_left_ev_angstrom": 0.091, "structure_from_learned_potential": {"lattice_angstrom": [[9.567, 5.524, 0.0], [-9.567, 5.524, 0.0], [0.0, 0.0, 44.817]], "sites_fractional": [["Ga", 0.9977, 0.5002, 0.6282], ["Ga", 0.1653, 0.8319, 0.6241], ["Ga", 0.997, 0.999, 0.6252], ["Ga", 0.165, 0.3305, 0.6258], ["Ga", 0.3334, 0.6677, 0.6264], ["Ga", 0.3311, 0.1613, 0.626], ["Ga", 0.4979, 0.497, 0.6252], ["Ga", 0.6659, 0.8321, 0.6269], ["Ga", 0.5001, 0.9995, 0.6246], ["Ga", 0.6656, 0.3327, 0.625], ["Ga", 0.8331, 0.6657, 0.6247], ["Ga", 0.8314, 0.1656, 0.6255], ["N", 0.1651, 0.6643, 0.6123], ["N", 0.3325, 0.9981, 0.6108], ["N", 0.1654, 0.1639, 0.6117], ["N", 0.3313, 0.4987, 0.6118], ["N", 0.5012, 0.8334, 0.6116], ["N", 0.4971, 0.3302, 0.6118], ["N", 0.6648, 0.6649, 0.6121], ["N", 0.8304, 0.9985, 0.6115], ["N", 0.6666, 0.1669, 0.611], ["N", 0.8328, 0.499, 0.6112], ["N", 0.9988, 0.8333, 0.6109], ["N", 0.9991, 0.3332, 0.6127], ["Ga", 0.1663, 0.6657, 0.5684], ["Ga", 0.3334, 0.0001, 0.5676], ["Ga", 0.1666, 0.1663, 0.5681], ["Ga", 0.3329, 0.4999, 0.5682], ["Ga", 0.5004, 0.8332, 0.5682], ["Ga", 0.4996, 0.3328, 0.5681], ["Ga", 0.6665, 0.6667, 0.5682], ["Ga", 0.8326, 0.9996, 0.5681], ["Ga", 0.6669, 0.1668, 0.5678], ["Ga", 0.8338, 0.4998, 0.5681], ["Ga", 0.9999, 0.8335, 0.5676], ["Ga", 0.9999, 0.3337, 0.5687], ["N", 0.0, 0.5, 0.5538], ["N", 0.1667, 0.8333, 0.5538], ["N", 0.0, 0.0, 0.5538], ["N", 0.1667, 0.3333, 0.5538], ["N", 0.3333, 0.6667, 0.5538], ["N", 0.3333, 0.1667, 0.5538], ["N", 0.5, 0.5, 0.5538], ["N", 0.6667, 0.8333, 0.5538], ["N", 0.5, 0.0, 0.5538], ["N", 0.6667, 0.3333, 0.5538], ["N", 0.8333, 0.6667, 0.5538], ["N", 0.8333, 0.1667, 0.5538], ["Ga", 0.0, 0.5, 0.5101], ["Ga", 0.1667, 0.8333, 0.5101], ["Ga", 0.0, 0.0, 0.5101], ["Ga", 0.1667, 0.3333, 0.5101], ["Ga", 0.3333, 0.6667, 0.5101], ["Ga", 0.3333, 0.1667, 0.5101], ["Ga", 0.5, 0.5, 0.5101], ["Ga", 0.6667, 0.8333, 0.5101], ["Ga", 0.5, 0.0, 0.5101], ["Ga", 0.6667, 0.3333, 0.5101], ["Ga", 0.8333, 0.6667, 0.5101], ["Ga", 0.8333, 0.1667, 0.5101], ["N", 0.1667, 0.6667, 0.4959], ["N", 0.3333, 1.0, 0.4959], ["N", 0.1667, 0.1667, 0.4959], ["N", 0.3333, 0.5, 0.4959], ["N", 0.5, 0.8333, 0.4959], ["N", 0.5, 0.3333, 0.4959], ["N", 0.6667, 0.6667, 0.4959], ["N", 0.8333, 1.0, 0.4959], ["N", 0.6667, 0.1667, 0.4959], ["N", 0.8333, 0.5, 0.4959], ["N", 0.0, 0.8333, 0.4959], ["N", 1.0, 0.3333, 0.4959], ["Ga", 0.1667, 0.6667, 0.4522], ["Ga", 0.3333, 1.0, 0.4522], ["Ga", 0.1667, 0.1667, 0.4522], ["Ga", 0.3333, 0.5, 0.4522], ["Ga", 0.5, 0.8333, 0.4522], ["Ga", 0.5, 0.3333, 0.4522], ["Ga", 0.6667, 0.6667, 0.4522], ["Ga", 0.8333, 1.0, 0.4522], ["Ga", 0.6667, 0.1667, 0.4522], ["Ga", 0.8333, 0.5, 0.4522], ["Ga", 0.0, 0.8333, 0.4522], ["Ga", 1.0, 0.3333, 0.4522], ["N", 0.0, 0.5, 0.4379], ["N", 0.1667, 0.8333, 0.4379], ["N", 0.0, 0.0, 0.4379], ["N", 0.1667, 0.3333, 0.4379], ["N", 0.3333, 0.6667, 0.4379], ["N", 0.3333, 0.1667, 0.4379], ["N", 0.5, 0.5, 0.4379], ["N", 0.6667, 0.8333, 0.4379], ["N", 0.5, 0.0, 0.4379], ["N", 0.6667, 0.3333, 0.4379], ["N", 0.8333, 0.6667, 0.4379], ["N", 0.8333, 0.1667, 0.4379], ["Ga", 0.0, 0.5, 0.3942], ["Ga", 0.1667, 0.8333, 0.3942], ["Ga", 0.0, 0.0, 0.3942], ["Ga", 0.1667, 0.3333, 0.3942], ["Ga", 0.3333, 0.6667, 0.3942], ["Ga", 0.3333, 0.1667, 0.3942], ["Ga", 0.5, 0.5, 0.3942], ["Ga", 0.6667, 0.8333, 0.3942], ["Ga", 0.5, 0.0, 0.3942], ["Ga", 0.6667, 0.3333, 0.3942], ["Ga", 0.8333, 0.6667, 0.3942], ["Ga", 0.8333, 0.1667, 0.3942], ["N", 0.1667, 0.6667, 0.38], ["N", 0.3333, 1.0, 0.38], ["N", 0.1667, 0.1667, 0.38], ["N", 0.3333, 0.5, 0.38], ["N", 0.5, 0.8333, 0.38], ["N", 0.5, 0.3333, 0.38], ["N", 0.6667, 0.6667, 0.38], ["N", 0.8333, 1.0, 0.38], ["N", 0.6667, 0.1667, 0.38], ["N", 0.8333, 0.5, 0.38], ["N", 0.0, 0.8333, 0.38], ["N", 1.0, 0.3333, 0.38], ["H", 0.3333, 1.0, 0.3572], ["H", 0.1667, 0.1667, 0.3572], ["H", 0.3333, 0.5, 0.3572], ["H", 0.5, 0.8333, 0.3572], ["H", 0.6667, 0.6667, 0.3572], ["H", 0.6667, 0.1667, 0.3572], ["H", 0.8333, 0.5, 0.3572], ["H", 0.0, 0.8333, 0.3572], ["H", 1.0, 0.3333, 0.3572], ["Ga", 0.9903, 0.5001, 0.9992], ["Ga", 0.1701, 0.8313, 0.9999], ["Ga", 0.0068, 0.9996, 0.9983], ["Ga", 0.1705, 0.3357, 0.9999], ["Ga", 0.3349, 0.6654, 0.0001], ["Ga", 0.337, 0.1651, 0.9994], ["Ga", 0.5141, 0.4984, 0.9991], ["Ga", 0.6681, 0.8325, 0.9988], ["Ga", 0.5033, 0.9983, 0.9995], ["Ga", 0.6641, 0.3242, 0.0017], ["Ga", 0.838, 0.6748, 0.0031], ["Ga", 0.8373, 0.1648, 0.9995], ["N", 0.1641, 0.6612, 0.0136], ["N", 0.3362, 0.9979, 0.0137], ["N", 0.1704, 0.1679, 0.0137], ["N", 0.3428, 0.5004, 0.0128], ["N", 0.5014, 0.8325, 0.0143], ["N", 0.5006, 0.3298, 0.015], ["N", 0.6689, 0.6698, 0.015], ["N", 0.8384, 0.9982, 0.0131], ["N", 0.6703, 0.1619, 0.0148], ["N", 0.8269, 0.4995, 0.0151], ["N", 0.008, 0.8365, 0.0153], ["N", 0.0007, 0.336, 0.0133], ["Ga", 0.1662, 0.6658, 0.0575], ["Ga", 0.3339, 0.9999, 0.0575], ["Ga", 0.1671, 0.1665, 0.0573], ["Ga", 0.335, 0.5001, 0.0572], ["Ga", 0.5005, 0.8335, 0.0576], ["Ga", 0.4997, 0.3331, 0.0582], ["Ga", 0.6662, 0.6672, 0.0582], ["Ga", 0.8342, 0.9994, 0.0571], ["Ga", 0.6671, 0.1656, 0.0581], ["Ga", 0.8327, 0.4998, 0.0584], ["Ga", 0.0018, 0.8347, 0.0583], ["Ga", 1.0, 0.3337, 0.0573], ["N", 0.0, 0.5, 0.0722], ["N", 0.1667, 0.8333, 0.0722], ["N", 0.0, 0.0, 0.0722], ["N", 0.1667, 0.3333, 0.0722], ["N", 0.3333, 0.6667, 0.0722], ["N", 0.3333, 0.1667, 0.0722], ["N", 0.5, 0.5, 0.0722], ["N", 0.6667, 0.8333, 0.0722], ["N", 0.5, 0.0, 0.0722], ["N", 0.6667, 0.3333, 0.0722], ["N", 0.8333, 0.6667, 0.0722], ["N", 0.8333, 0.1667, 0.0722], ["Ga", 0.0, 0.5, 0.1159], ["Ga", 0.1667, 0.8333, 0.1159], ["Ga", 0.0, 0.0, 0.1159], ["Ga", 0.1667, 0.3333, 0.1159], ["Ga", 0.3333, 0.6667, 0.1159], ["Ga", 0.3333, 0.1667, 0.1159], ["Ga", 0.5, 0.5, 0.1159], ["Ga", 0.6667, 0.8333, 0.1159], ["Ga", 0.5, 0.0, 0.1159], ["Ga", 0.6667, 0.3333, 0.1159], ["Ga", 0.8333, 0.6667, 0.1159], ["Ga", 0.8333, 0.1667, 0.1159], ["N", 0.1667, 0.6667, 0.1302], ["N", 0.3333, 1.0, 0.1302], ["N", 0.1667, 0.1667, 0.1302], ["N", 0.3333, 0.5, 0.1302], ["N", 0.5, 0.8333, 0.1302], ["N", 0.5, 0.3333, 0.1302], ["N", 0.6667, 0.6667, 0.1302], ["N", 0.8333, 1.0, 0.1302], ["N", 0.6667, 0.1667, 0.1302], ["N", 0.8333, 0.5, 0.1302], ["N", 0.0, 0.8333, 0.1302], ["N", 1.0, 0.3333, 0.1302], ["Ga", 0.1667, 0.6667, 0.1738], ["Ga", 0.3333, 1.0, 0.1738], ["Ga", 0.1667, 0.1667, 0.1738], ["Ga", 0.3333, 0.5, 0.1738], ["Ga", 0.5, 0.8333, 0.1738], ["Ga", 0.5, 0.3333, 0.1738], ["Ga", 0.6667, 0.6667, 0.1738], ["Ga", 0.8333, 1.0, 0.1738], ["Ga", 0.6667, 0.1667, 0.1738], ["Ga", 0.8333, 0.5, 0.1738], ["Ga", 0.0, 0.8333, 0.1738], ["Ga", 1.0, 0.3333, 0.1738], ["N", 0.0, 0.5, 0.1881], ["N", 0.1667, 0.8333, 0.1881], ["N", 0.0, 0.0, 0.1881], ["N", 0.1667, 0.3333, 0.1881], ["N", 0.3333, 0.6667, 0.1881], ["N", 0.3333, 0.1667, 0.1881], ["N", 0.5, 0.5, 0.1881], ["N", 0.6667, 0.8333, 0.1881], ["N", 0.5, 0.0, 0.1881], ["N", 0.6667, 0.3333, 0.1881], ["N", 0.8333, 0.6667, 0.1881], ["N", 0.8333, 0.1667, 0.1881], ["Ga", 0.0, 0.5, 0.2318], ["Ga", 0.1667, 0.8333, 0.2318], ["Ga", 0.0, 0.0, 0.2318], ["Ga", 0.1667, 0.3333, 0.2318], ["Ga", 0.3333, 0.6667, 0.2318], ["Ga", 0.3333, 0.1667, 0.2318], ["Ga", 0.5, 0.5, 0.2318], ["Ga", 0.6667, 0.8333, 0.2318], ["Ga", 0.5, 0.0, 0.2318], ["Ga", 0.6667, 0.3333, 0.2318], ["Ga", 0.8333, 0.6667, 0.2318], ["Ga", 0.8333, 0.1667, 0.2318], ["N", 0.1667, 0.6667, 0.2461], ["N", 0.3333, 1.0, 0.2461], ["N", 0.1667, 0.1667, 0.2461], ["N", 0.3333, 0.5, 0.2461], ["N", 0.5, 0.8333, 0.2461], ["N", 0.5, 0.3333, 0.2461], ["N", 0.6667, 0.6667, 0.2461], ["N", 0.8333, 1.0, 0.2461], ["N", 0.6667, 0.1667, 0.2461], ["N", 0.8333, 0.5, 0.2461], ["N", 0.0, 0.8333, 0.2461], ["N", 1.0, 0.3333, 0.2461], ["H", 0.3333, 1.0, 0.2688], ["H", 0.1667, 0.1667, 0.2688], ["H", 0.3333, 0.5, 0.2688], ["H", 0.5, 0.8333, 0.2688], ["H", 0.6667, 0.6667, 0.2688], ["H", 0.6667, 0.1667, 0.2688], ["H", 0.8333, 0.5, 0.2688], ["H", 0.0, 0.8333, 0.2688], ["H", 1.0, 0.3333, 0.2688], ["O", 0.1631, 0.9544, 0.7199], ["O", 0.1696, 0.8163, 0.9579], ["O", 0.3562, 0.1693, 0.9584], ["O", 0.0485, 0.2212, 0.9018], ["Hf", 0.6619, 0.1707, 0.6933], ["Hf", 0.0349, 0.6133, 0.8754], ["O", 0.8546, 0.6963, 0.9618], ["Hf", 0.0621, 0.8629, 0.8073], ["Ho", 0.1757, 0.4165, 0.8722], ["O", 0.1807, 0.5926, 0.8477], ["O", 0.8919, 0.6278, 0.9095], ["Hf", 0.3319, 0.979, 0.6931], ["O", 0.039, 0.992, 0.958], ["O", 0.5952, 0.6317, 0.8879], ["O", 0.9456, 0.3951, 0.8873], ["O", 0.8125, 0.1466, 0.6672], ["O", 0.3245, 0.3695, 0.8406], ["O", 0.5391, 0.7943, 0.834], ["Ho", 0.3184, 0.7749, 0.8207], ["O", 0.3253, 0.1545, 0.6677], ["Ho", 0.4138, 0.1642, 0.7591], ["O", 0.5724, 0.5118, 0.9584], ["O", 0.2105, 0.0773, 0.7876], ["Ho", 0.0729, 0.0847, 0.7492], ["O", 0.9164, 0.6619, 0.7853], ["O", 0.4856, 0.4888, 0.6673], ["O", 0.357, 0.6829, 0.6666], ["O", 0.6702, 0.1565, 0.9074], ["O", 0.819, 0.3365, 0.7139], ["Ho", 0.474, 0.6113, 0.9332], ["O", 0.8802, 0.8791, 0.7206], ["Hf", 0.6232, 0.8101, 0.8745], ["O", 0.1989, 0.8271, 0.7876], ["O", 0.8089, 0.8851, 0.8478], ["Hf", 0.179, 0.2141, 0.8175], ["O", 0.6612, 0.0085, 0.7163], ["O", 0.8496, 0.5038, 0.8508], ["O", 0.2927, 0.2374, 0.7306], ["O", 0.5447, 0.7244, 0.7317], ["O", 0.1222, 0.5096, 0.7403], ["Hf", 0.5593, 0.1408, 0.8182], ["Ho", 0.7339, 0.4963, 0.8114], ["Ho", 0.2961, 0.5001, 0.7581], ["O", 0.3949, 0.9905, 0.839], ["O", 0.3615, 0.1916, 0.8982], ["Ho", 0.1426, 0.7107, 0.7474], ["O", 0.1634, 0.3375, 0.9591], ["O", 0.0602, 0.9779, 0.9007], ["O", 0.8374, 0.1558, 0.9575], ["O", 0.977, 0.1606, 0.7169], ["O", 0.6729, 0.5141, 0.721], ["O", 0.779, 0.9746, 0.8979], ["Hf", 0.806, 0.498, 0.6946], ["O", 0.6813, 0.935, 0.7769], ["O", 0.1586, 0.2907, 0.7788], ["Ho", 0.1991, 0.1934, 0.9309], ["O", 0.1775, 0.5853, 0.9082], ["O", 0.4971, 0.0201, 0.6654], ["Hf", 0.2981, 0.7822, 0.9273], ["O", 0.9663, 0.9755, 0.6662], ["Ho", 0.0402, 0.3766, 0.7007], ["Hf", 0.7564, 0.5016, 0.9419], ["O", 0.8521, 0.6666, 0.6658], ["Hf", 0.516, 0.8821, 0.7514], ["Ho", 0.7817, 0.6903, 0.7502], ["Hf", 0.9649, 0.053, 0.8732], ["Hf", 0.8205, 0.9967, 0.6952], ["O", 0.3442, 0.8479, 0.7226], ["O", 0.658, 0.6403, 0.7945], ["Hf", 0.0152, 0.8206, 0.933], ["O", 0.1071, 0.0282, 0.8415], ["O", 0.9844, 0.494, 0.6689], ["Hf", 0.7176, 0.8351, 0.807], ["O", 0.6541, 0.8335, 0.9576], ["O", 0.5857, 0.2991, 0.7879], ["O", 0.5815, 0.3062, 0.8458], ["O", 0.333, 0.4261, 0.9054], ["O", 0.5157, 0.006, 0.9576], ["O", 0.6728, 0.3334, 0.6663], ["O", 0.3876, 0.9773, 0.909], ["Ho", 0.0041, 0.3607, 0.9343], ["O", 0.165, 0.3129, 0.6671], ["Ho", 0.4809, 0.3982, 0.8767], ["Hf", 0.6789, 0.0031, 0.9344], ["O", 0.3402, 0.6732, 0.9591], ["Hf", 0.4879, 0.656, 0.6901], ["Ho", 0.247, 0.9831, 0.8741], ["O", 0.9175, 0.9073, 0.7858], ["Hf", 0.4993, 0.1667, 0.929], ["O", 0.4953, 0.8074, 0.9079], ["O", 0.0936, 0.7797, 0.8444], ["O", 0.6395, 0.374, 0.9058], ["O", 0.3601, 0.7108, 0.7756], ["O", 0.4904, 0.0234, 0.7786], ["O", 0.0333, 0.2168, 0.8432], ["Hf", 0.3239, 0.3171, 0.6898], ["O", 0.3225, 0.4824, 0.711], ["O", 0.723, 0.1723, 0.8405], ["O", 0.6514, 0.3059, 0.9606], ["O", 0.4913, 0.142, 0.7161], ["Hf", 0.0007, 0.8367, 0.6905], ["O", 0.9324, 0.4845, 0.9589], ["O", 0.1656, 0.8517, 0.6656], ["Hf", 0.7445, 0.3062, 0.8734], ["O", 0.9558, 0.6718, 0.7195], ["O", 0.1435, 0.7924, 0.9015], ["O", 0.6651, 0.8212, 0.6688]]}, "structure_after_r2scan": {"lattice_angstrom": [[9.567, 5.524, 0.0], [-9.567, 5.524, 0.0], [0.0, 0.0, 44.817]], "sites_fractional": [["Ga", 0.9966, 0.4998, 0.6286], ["Ga", 0.1639, 0.8321, 0.6247], ["Ga", 0.9953, 0.9988, 0.6255], ["Ga", 0.1626, 0.3294, 0.6258], ["Ga", 0.3311, 0.6676, 0.6261], ["Ga", 0.3296, 0.1614, 0.626], ["Ga", 0.4964, 0.4966, 0.6256], ["Ga", 0.6641, 0.8318, 0.6275], ["Ga", 0.4985, 0.9996, 0.6252], ["Ga", 0.6647, 0.3331, 0.6258], ["Ga", 0.832, 0.6654, 0.6254], ["Ga", 0.8297, 0.1653, 0.6259], ["N", 0.163, 0.6646, 0.6123], ["N", 0.3312, 0.9979, 0.6111], ["N", 0.1638, 0.1632, 0.6116], ["N", 0.3301, 0.4984, 0.6119], ["N", 0.5002, 0.8338, 0.6118], ["N", 0.4964, 0.3305, 0.6121], ["N", 0.6636, 0.6648, 0.6126], ["N", 0.8286, 0.9981, 0.6119], ["N", 0.6651, 0.1671, 0.6115], ["N", 0.8317, 0.4991, 0.6117], ["N", 0.9974, 0.8331, 0.6113], ["N", 0.9971, 0.3328, 0.6127], ["Ga", 0.1659, 0.6658, 0.5685], ["Ga", 0.3333, 1.0, 0.5679], ["Ga", 0.1664, 0.1662, 0.5682], ["Ga", 0.3328, 0.4999, 0.5684], ["Ga", 0.5004, 0.8335, 0.5684], ["Ga", 0.4997, 0.333, 0.5683], ["Ga", 0.6664, 0.6668, 0.5685], ["Ga", 0.8323, 0.9996, 0.5683], ["Ga", 0.6667, 0.1669, 0.5681], ["Ga", 0.8337, 0.4999, 0.5684], ["Ga", 0.9997, 0.8334, 0.5679], ["Ga", 0.9996, 0.3337, 0.5687], ["N", 0.0, 0.5, 0.5538], ["N", 0.1667, 0.8333, 0.5538], ["N", 0.0, 0.0, 0.5538], ["N", 0.1667, 0.3333, 0.5538], ["N", 0.3333, 0.6667, 0.5538], ["N", 0.3333, 0.1667, 0.5538], ["N", 0.5, 0.5, 0.5538], ["N", 0.6667, 0.8333, 0.5538], ["N", 0.5, 0.0, 0.5538], ["N", 0.6667, 0.3333, 0.5538], ["N", 0.8333, 0.6667, 0.5538], ["N", 0.8333, 0.1667, 0.5538], ["Ga", 0.0, 0.5, 0.5101], ["Ga", 0.1667, 0.8333, 0.5101], ["Ga", 0.0, 0.0, 0.5101], ["Ga", 0.1667, 0.3333, 0.5101], ["Ga", 0.3333, 0.6667, 0.5101], ["Ga", 0.3333, 0.1667, 0.5101], ["Ga", 0.5, 0.5, 0.5101], ["Ga", 0.6667, 0.8333, 0.5101], ["Ga", 0.5, 0.0, 0.5101], ["Ga", 0.6667, 0.3333, 0.5101], ["Ga", 0.8333, 0.6667, 0.5101], ["Ga", 0.8333, 0.1667, 0.5101], ["N", 0.1667, 0.6667, 0.4959], ["N", 0.3333, 1.0, 0.4959], ["N", 0.1667, 0.1667, 0.4959], ["N", 0.3333, 0.5, 0.4959], ["N", 0.5, 0.8333, 0.4959], ["N", 0.5, 0.3333, 0.4959], ["N", 0.6667, 0.6667, 0.4959], ["N", 0.8333, 1.0, 0.4959], ["N", 0.6667, 0.1667, 0.4959], ["N", 0.8333, 0.5, 0.4959], ["N", 0.0, 0.8333, 0.4959], ["N", 1.0, 0.3333, 0.4959], ["Ga", 0.1667, 0.6667, 0.4522], ["Ga", 0.3333, 1.0, 0.4522], ["Ga", 0.1667, 0.1667, 0.4522], ["Ga", 0.3333, 0.5, 0.4522], ["Ga", 0.5, 0.8333, 0.4522], ["Ga", 0.5, 0.3333, 0.4522], ["Ga", 0.6667, 0.6667, 0.4522], ["Ga", 0.8333, 1.0, 0.4522], ["Ga", 0.6667, 0.1667, 0.4522], ["Ga", 0.8333, 0.5, 0.4522], ["Ga", 0.0, 0.8333, 0.4522], ["Ga", 1.0, 0.3333, 0.4522], ["N", 0.0, 0.5, 0.4379], ["N", 0.1667, 0.8333, 0.4379], ["N", 0.0, 0.0, 0.4379], ["N", 0.1667, 0.3333, 0.4379], ["N", 0.3333, 0.6667, 0.4379], ["N", 0.3333, 0.1667, 0.4379], ["N", 0.5, 0.5, 0.4379], ["N", 0.6667, 0.8333, 0.4379], ["N", 0.5, 0.0, 0.4379], ["N", 0.6667, 0.3333, 0.4379], ["N", 0.8333, 0.6667, 0.4379], ["N", 0.8333, 0.1667, 0.4379], ["Ga", 0.0, 0.5, 0.3942], ["Ga", 0.1667, 0.8333, 0.3942], ["Ga", 0.0, 0.0, 0.3942], ["Ga", 0.1667, 0.3333, 0.3942], ["Ga", 0.3333, 0.6667, 0.3942], ["Ga", 0.3333, 0.1667, 0.3942], ["Ga", 0.5, 0.5, 0.3942], ["Ga", 0.6667, 0.8333, 0.3942], ["Ga", 0.5, 0.0, 0.3942], ["Ga", 0.6667, 0.3333, 0.3942], ["Ga", 0.8333, 0.6667, 0.3942], ["Ga", 0.8333, 0.1667, 0.3942], ["N", 0.1667, 0.6667, 0.38], ["N", 0.3333, 1.0, 0.38], ["N", 0.1667, 0.1667, 0.38], ["N", 0.3333, 0.5, 0.38], ["N", 0.5, 0.8333, 0.38], ["N", 0.5, 0.3333, 0.38], ["N", 0.6667, 0.6667, 0.38], ["N", 0.8333, 1.0, 0.38], ["N", 0.6667, 0.1667, 0.38], ["N", 0.8333, 0.5, 0.38], ["N", 0.0, 0.8333, 0.38], ["N", 1.0, 0.3333, 0.38], ["H", 0.3333, 1.0, 0.3572], ["H", 0.1667, 0.1667, 0.3572], ["H", 0.3333, 0.5, 0.3572], ["H", 0.5, 0.8333, 0.3572], ["H", 0.6667, 0.6667, 0.3572], ["H", 0.6667, 0.1667, 0.3572], ["H", 0.8333, 0.5, 0.3572], ["H", 0.0, 0.8333, 0.3572], ["H", 1.0, 0.3333, 0.3572], ["Ga", 0.9905, 0.5012, 0.9991], ["Ga", 0.1703, 0.8327, 1.0], ["Ga", 0.0074, 0.0013, 0.9984], ["Ga", 0.1701, 0.3371, 0.9998], ["Ga", 0.3354, 0.6675, 0.0001], ["Ga", 0.337, 0.1673, 0.9995], ["Ga", 0.514, 0.5006, 0.999], ["Ga", 0.6679, 0.8344, 0.9988], ["Ga", 0.5035, 0.0004, 0.9996], ["Ga", 0.6645, 0.3265, 0.0018], ["Ga", 0.8384, 0.6767, 0.0032], ["Ga", 0.8373, 0.1662, 0.9995], ["N", 0.1644, 0.6626, 0.0136], ["N", 0.3364, 0.9998, 0.0137], ["N", 0.1707, 0.1697, 0.0137], ["N", 0.3427, 0.5021, 0.0127], ["N", 0.5016, 0.8345, 0.0144], ["N", 0.5011, 0.3321, 0.015], ["N", 0.6693, 0.6716, 0.015], ["N", 0.8387, 0.9997, 0.0131], ["N", 0.6707, 0.1641, 0.0148], ["N", 0.8277, 0.5014, 0.015], ["N", 0.0086, 0.8382, 0.0153], ["N", 0.0007, 0.3374, 0.0133], ["Ga", 0.1661, 0.6659, 0.0575], ["Ga", 0.3339, 0.0001, 0.0575], ["Ga", 0.1671, 0.1668, 0.0573], ["Ga", 0.3351, 0.5003, 0.057], ["Ga", 0.5006, 0.8339, 0.0576], ["Ga", 0.4997, 0.3334, 0.0581], ["Ga", 0.6662, 0.6675, 0.0581], ["Ga", 0.8342, 0.9996, 0.0571], ["Ga", 0.6672, 0.1658, 0.0581], ["Ga", 0.8326, 0.5, 0.0583], ["Ga", 0.0018, 0.8349, 0.0583], ["Ga", 0.9999, 0.3339, 0.0573], ["N", 0.0, 0.5, 0.0722], ["N", 0.1667, 0.8333, 0.0722], ["N", 0.0, 0.0, 0.0722], ["N", 0.1667, 0.3333, 0.0722], ["N", 0.3333, 0.6667, 0.0722], ["N", 0.3333, 0.1667, 0.0722], ["N", 0.5, 0.5, 0.0722], ["N", 0.6667, 0.8333, 0.0722], ["N", 0.5, 0.0, 0.0722], ["N", 0.6667, 0.3333, 0.0722], ["N", 0.8333, 0.6667, 0.0722], ["N", 0.8333, 0.1667, 0.0722], ["Ga", 0.0, 0.5, 0.1159], ["Ga", 0.1667, 0.8333, 0.1159], ["Ga", 0.0, 0.0, 0.1159], ["Ga", 0.1667, 0.3333, 0.1159], ["Ga", 0.3333, 0.6667, 0.1159], ["Ga", 0.3333, 0.1667, 0.1159], ["Ga", 0.5, 0.5, 0.1159], ["Ga", 0.6667, 0.8333, 0.1159], ["Ga", 0.5, 0.0, 0.1159], ["Ga", 0.6667, 0.3333, 0.1159], ["Ga", 0.8333, 0.6667, 0.1159], ["Ga", 0.8333, 0.1667, 0.1159], ["N", 0.1667, 0.6667, 0.1302], ["N", 0.3333, 1.0, 0.1302], ["N", 0.1667, 0.1667, 0.1302], ["N", 0.3333, 0.5, 0.1302], ["N", 0.5, 0.8333, 0.1302], ["N", 0.5, 0.3333, 0.1302], ["N", 0.6667, 0.6667, 0.1302], ["N", 0.8333, 1.0, 0.1302], ["N", 0.6667, 0.1667, 0.1302], ["N", 0.8333, 0.5, 0.1302], ["N", 0.0, 0.8333, 0.1302], ["N", 1.0, 0.3333, 0.1302], ["Ga", 0.1667, 0.6667, 0.1738], ["Ga", 0.3333, 1.0, 0.1738], ["Ga", 0.1667, 0.1667, 0.1738], ["Ga", 0.3333, 0.5, 0.1738], ["Ga", 0.5, 0.8333, 0.1738], ["Ga", 0.5, 0.3333, 0.1738], ["Ga", 0.6667, 0.6667, 0.1738], ["Ga", 0.8333, 1.0, 0.1738], ["Ga", 0.6667, 0.1667, 0.1738], ["Ga", 0.8333, 0.5, 0.1738], ["Ga", 0.0, 0.8333, 0.1738], ["Ga", 1.0, 0.3333, 0.1738], ["N", 0.0, 0.5, 0.1881], ["N", 0.1667, 0.8333, 0.1881], ["N", 0.0, 0.0, 0.1881], ["N", 0.1667, 0.3333, 0.1881], ["N", 0.3333, 0.6667, 0.1881], ["N", 0.3333, 0.1667, 0.1881], ["N", 0.5, 0.5, 0.1881], ["N", 0.6667, 0.8333, 0.1881], ["N", 0.5, 0.0, 0.1881], ["N", 0.6667, 0.3333, 0.1881], ["N", 0.8333, 0.6667, 0.1881], ["N", 0.8333, 0.1667, 0.1881], ["Ga", 0.0, 0.5, 0.2318], ["Ga", 0.1667, 0.8333, 0.2318], ["Ga", 0.0, 0.0, 0.2318], ["Ga", 0.1667, 0.3333, 0.2318], ["Ga", 0.3333, 0.6667, 0.2318], ["Ga", 0.3333, 0.1667, 0.2318], ["Ga", 0.5, 0.5, 0.2318], ["Ga", 0.6667, 0.8333, 0.2318], ["Ga", 0.5, 0.0, 0.2318], ["Ga", 0.6667, 0.3333, 0.2318], ["Ga", 0.8333, 0.6667, 0.2318], ["Ga", 0.8333, 0.1667, 0.2318], ["N", 0.1667, 0.6667, 0.2461], ["N", 0.3333, 1.0, 0.2461], ["N", 0.1667, 0.1667, 0.2461], ["N", 0.3333, 0.5, 0.2461], ["N", 0.5, 0.8333, 0.2461], ["N", 0.5, 0.3333, 0.2461], ["N", 0.6667, 0.6667, 0.2461], ["N", 0.8333, 1.0, 0.2461], ["N", 0.6667, 0.1667, 0.2461], ["N", 0.8333, 0.5, 0.2461], ["N", 0.0, 0.8333, 0.2461], ["N", 1.0, 0.3333, 0.2461], ["H", 0.3333, 1.0, 0.2688], ["H", 0.1667, 0.1667, 0.2688], ["H", 0.3333, 0.5, 0.2688], ["H", 0.5, 0.8333, 0.2688], ["H", 0.6667, 0.6667, 0.2688], ["H", 0.6667, 0.1667, 0.2688], ["H", 0.8333, 0.5, 0.2688], ["H", 0.0, 0.8333, 0.2688], ["H", 1.0, 0.3333, 0.2688], ["O", 0.1616, 0.966, 0.7197], ["O", 0.1694, 0.8173, 0.958], ["O", 0.355, 0.1735, 0.9586], ["O", 0.0486, 0.2251, 0.9019], ["Hf", 0.6612, 0.1724, 0.694], ["Hf", 0.0342, 0.6169, 0.8751], ["O", 0.857, 0.6989, 0.962], ["Hf", 0.0671, 0.8722, 0.8078], ["Ho", 0.1753, 0.4199, 0.8726], ["O", 0.1805, 0.5972, 0.8482], ["O", 0.8929, 0.6319, 0.9096], ["Hf", 0.3299, 0.9834, 0.6937], ["O", 0.0422, 0.9951, 0.9582], ["O", 0.5936, 0.6356, 0.8885], ["O", 0.9443, 0.3982, 0.8875], ["O", 0.8102, 0.147, 0.6676], ["O", 0.3233, 0.3736, 0.8417], ["O", 0.5394, 0.7983, 0.834], ["Ho", 0.3178, 0.7785, 0.8209], ["O", 0.3239, 0.1572, 0.6677], ["Ho", 0.4137, 0.1664, 0.7597], ["O", 0.5718, 0.5175, 0.9582], ["O", 0.2135, 0.0847, 0.7878], ["Ho", 0.0778, 0.0917, 0.7492], ["O", 0.9244, 0.6647, 0.785], ["O", 0.4802, 0.4881, 0.6679], ["O", 0.3489, 0.6841, 0.6664], ["O", 0.6697, 0.1609, 0.9078], ["O", 0.8197, 0.3374, 0.7145], ["Ho", 0.472, 0.6137, 0.9327], ["O", 0.8774, 0.8806, 0.7213], ["Hf", 0.6237, 0.8141, 0.8746], ["O", 0.2031, 0.836, 0.7884], ["O", 0.8097, 0.8903, 0.848], ["Hf", 0.1801, 0.2223, 0.8175], ["O", 0.6587, 0.0076, 0.7168], ["O", 0.8476, 0.5076, 0.8509], ["O", 0.2967, 0.2448, 0.7311], ["O", 0.5164, 0.7121, 0.732], ["O", 0.1178, 0.5108, 0.7408], ["Hf", 0.5562, 0.1436, 0.819], ["Ho", 0.7397, 0.497, 0.8104], ["Ho", 0.296, 0.5072, 0.7565], ["O", 0.3926, 0.9919, 0.8398], ["O", 0.3605, 0.1961, 0.8984], ["Ho", 0.1399, 0.7102, 0.7492], ["O", 0.1604, 0.3374, 0.9591], ["O", 0.0616, 0.9831, 0.9008], ["O", 0.8368, 0.1587, 0.9576], ["O", 0.9775, 0.1634, 0.7174], ["O", 0.6801, 0.52, 0.7229], ["O", 0.7792, 0.9781, 0.8982], ["Hf", 0.8083, 0.5003, 0.6955], ["O", 0.6751, 0.9222, 0.7756], ["O", 0.1626, 0.2981, 0.7785], ["Ho", 0.198, 0.1959, 0.9306], ["O", 0.1772, 0.5852, 0.9085], ["O", 0.4949, 0.0226, 0.666], ["Hf", 0.2979, 0.7836, 0.927], ["O", 0.9628, 0.9758, 0.6665], ["Ho", 0.0424, 0.3795, 0.7011], ["Hf", 0.7563, 0.5055, 0.9417], ["O", 0.851, 0.6677, 0.6665], ["Hf", 0.5092, 0.8821, 0.7515], ["Ho", 0.7938, 0.6966, 0.7513], ["Hf", 0.9657, 0.0574, 0.8731], ["Hf", 0.8203, 0.9994, 0.6957], ["O", 0.3361, 0.8517, 0.7238], ["O", 0.6673, 0.6424, 0.7956], ["Hf", 0.0168, 0.824, 0.933], ["O", 0.111, 0.0366, 0.8418], ["O", 0.985, 0.4944, 0.6694], ["Hf", 0.7175, 0.8349, 0.8072], ["O", 0.6528, 0.837, 0.9578], ["O", 0.5833, 0.3018, 0.7885], ["O", 0.5791, 0.3083, 0.8465], ["O", 0.3317, 0.428, 0.9057], ["O", 0.5165, 0.0107, 0.9579], ["O", 0.6731, 0.3364, 0.6671], ["O", 0.3856, 0.9814, 0.9097], ["Ho", 0.0024, 0.3609, 0.9341], ["O", 0.1571, 0.3077, 0.6668], ["Ho", 0.48, 0.4019, 0.8771], ["Hf", 0.6781, 0.0064, 0.9344], ["O", 0.3419, 0.6775, 0.9591], ["Hf", 0.478, 0.6551, 0.6896], ["Ho", 0.2469, 0.9869, 0.8745], ["O", 0.9199, 0.9108, 0.7863], ["Hf", 0.4981, 0.1715, 0.929], ["O", 0.4945, 0.811, 0.9078], ["O", 0.0925, 0.7854, 0.8449], ["O", 0.6384, 0.3782, 0.9059], ["O", 0.3507, 0.7118, 0.7762], ["O", 0.4921, 0.0264, 0.7793], ["O", 0.0342, 0.2229, 0.8434], ["Hf", 0.3173, 0.3163, 0.6897], ["O", 0.3052, 0.4782, 0.7094], ["O", 0.7204, 0.1746, 0.841], ["O", 0.651, 0.311, 0.9608], ["O", 0.4908, 0.1439, 0.7169], ["Hf", 0.9992, 0.8395, 0.691], ["O", 0.932, 0.4845, 0.9589], ["O", 0.1636, 0.8545, 0.6661], ["Hf", 0.743, 0.3098, 0.8737], ["O", 0.9599, 0.6773, 0.7202], ["O", 0.1444, 0.7953, 0.9014], ["O", 0.659, 0.8199, 0.6696]]}, "definitions": "The barrier for holes is the channel's valence edge less the insulator's, and that for electrons is the insulator's conduction edge less the channel's. By our own rule, the glass's valence edge passes over one filled level for every 20 anions, which in oxides usually puts it 0.2 to 0.7 eV under the highest, and with nitrogen can put it further. Its conduction edge passes over up to as many empty levels that are spread over fewer than ten atoms.", "run_times": ["r²SCAN and HSE06 on the channel's crystal in our DFT code (4 atoms): 11 s on 16 vCPUs (Intel Xeon).", "melt, quench and vibrations of the glass with PET-MAD, 6 runs (98 atoms): 1,258 to 1,694 s each on 4 vCPUs (AMD EPYC).", "r²SCAN relaxation of the glass in our DFT code, 6 runs (98 atoms): 196 to 528 s each on 16 vCPUs (AMD EPYC, Intel Xeon).", "levels of the glass in our DFT code, once with HSE06 and twice with dielectric-dependent PBE0, 6 runs (98 atoms): 441 to 829 s each on 16 vCPUs (AMD EPYC, Intel Xeon).", "melt and quench of the insulator on the channel with PET-MAD, 10 runs (275 atoms): 1,005 to 2,086 s each on 16 vCPUs (AMD EPYC, Intel Xeon).", "r²SCAN relaxation of the stack in our DFT code, 10 runs (365 atoms): 457 to 1,437 s each on 16 vCPUs (Intel Xeon)."]}